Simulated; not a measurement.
{"formula": "CsCuNpSe3", "space_group": "Cmcm", "property": "Bader charges", "method": {"name": "r²SCAN+rVV10, with Bader's analysis of the density", "program": "our DFT code", "known_error": "In our tests on over 100 crystals, our DFT code's and VASP's mean charges of an element differed by 0.01 e in the median, and by about 0.3 e at most, in perchlorates, where our DFT code's match a calculation with all the electrons."}, "notes": ["A Bader charge is not an oxidation state: in a salt it's usually smaller, and in an alloy it also counts how the atoms share the space.", "Our own script averages the atoms' charges, and gives any maximum of the density on a bond between two like atoms of a non-metal or metalloid to those atoms.", "The values leave out spin–orbit coupling.", "The remaining notes are on the crystal's structure and ground state.", "A partly filled 5f shell has several states in r²SCAN, and a calculation can end in one that is up to 0.1 eV per atom above the lowest, with another gap and another ranking of the magnetic orders.", "The ground state's moments on neptunium are the spins alone, without the orbital moments that spin–orbit coupling brings. The real moments on neptunium, and their order, may be quite different, or they may vanish.", "r²SCAN puts the filled 5f levels of neptunium too high and the empty ones too low, so the real gap may be much wider than r²SCAN's.", "r²SCAN+rVV10 can choose the wrong magnetic order, or give one to a crystal that really has none."], "values": {"mean_charges_e": {"Cs": 0.8, "Cu": 0.35, "Np": 1.87, "Se": -1.0}, "mean_basin_volumes_Å3": {"Cs": 36.8, "Cu": 14.7, "Np": 19.9, "Se": 33.8}}, "structure": {"cell": {"a": 4.121, "b": 15.676, "c": 10.689}, "sites": [["Cs", "4c", 0, 0.2586, 0.25], ["Cu", "4c", 0, 0.5349, 0.25], ["Np", "4a", 0, 0, 0], ["Se", "4c", 0, 0.9453, 0.25], ["Se", "8f", 0, 0.3821, 0.5589]], "relaxed_in": "r²SCAN+rVV10", "starting_structure": "a calculated one from the Open Quantum Materials Database"}, "ground_state": {"method": "r²SCAN+rVV10", "program": "our DFT code", "energy_above_hull_meV_per_atom": 0, "magnetic_order": "antiferromagnetic"}, "run_times": {"this_property": ["Our DFT code, r²SCAN+rVV10 single point with Bader charges (12 atoms, 120 k-points, spin-polarised): 2.2 min on 16 vCPUs (Intel Xeon)."]}}